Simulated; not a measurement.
{"formula": "NbFe4Pt", "space_group": "F-43m", "property": "relaxed structure and formation energy", "method": {"name": "r²SCAN", "program": "dft", "known_error": "On magnetic metals in our tests, it missed measured formation enthalpies by 0.08 eV per atom and volumes by 2% on average. Its competing phases and elements may have used one too. Put on one zero, their energies agreed within 0.13 meV per atom in nine of ten, but about one magnetic run in fifty ended in another state."}, "notes": ["A learned potential took the relaxation's first steps, and DFT finished it. No distortion of lower symmetry was looked for, except any that an order of spins or orbitals brings, so the crystal may be unstable against one.", "The values with spin–orbit coupling rest on a further run, with no atom moved and the spins started along c. All the others leave it out.", "The hull is built from a list of measured and predicted phases of these elements, in the same method. Most of those were relaxed by a learned potential and then loosely by DFT, which in a few left the potential's cell as it was.", "In our tests the cohesive energies of 22 transition metals missed by 0.4 eV per atom on average, and a compound carries its elements' errors in proportion.", "The states at the Fermi level are averaged over about 0.1 eV.", "The formation energy is relative to bcc Nb, ferromagnetic bcc Fe and fcc Pt.", "Our list of phases has no other structure of this formula, so none was compared.", "r²SCAN puts the magnetic metals Cr, Fe and Co too low in energy beside many of their compounds, so one that has been made can seem unstable, most of all where that element is among its competing phases. In our tests, the formation energies of CoSb, Co₂P, Zr₂Co, HfCo₂, FeGe, FeSi and Cr₃Si lay about 0.1 to 0.2 eV per atom above measured ones, but those of Pt's alloys with Cr or Fe (CrPt₃, FePt, FePt₃ and Fe₃Pt) lay about as far below.", "r²SCAN can give a metal moments that are too large, or that the real one lacks, and can choose the wrong order."], "structure": {"cell": {"a": 6.804}, "sites": [["Nb", "4a", 0, 0, 0], ["Fe", "16e", 0.6258, 0.6258, 0.6258], ["Pt", "4c", 0.25, 0.25, 0.25]], "relaxed_in": "r²SCAN", "before_relaxation": {"source": "a calculated one from the Open Quantum Materials Database", "space_group": "F-43m", "cell": {"a": 6.741}, "sites": [["Nb", "4a", 0, 0, 0], ["Fe", "16e", 0.6253, 0.6253, 0.6253], ["Pt", "4c", 0.25, 0.25, 0.25]]}}, "values": {"formation_energy_eV_per_atom": -0.189, "energy_above_hull_meV_per_atom": 48, "cohesive_energy_eV_per_atom": 5.32, "band_gap_eV": 0.0, "states_at_fermi_level_per_eV_per_atom": 0.35, "unenhanced_sommerfeld_coefficient_mJ_per_K2_per_mol_of_atoms": 0.83, "density_g_per_cm3": 10.78, "volume_Å3_per_atom": 13.12, "magnetic_order": "ferrimagnetic", "kind_of_order_is_decided_in_this_method": true, "net_moment_μB_per_formula_unit": 9.19, "formation_energy_with_spin_orbit_eV_per_atom": -0.188, "band_gap_with_spin_orbit_eV": 0.0, "states_at_fermi_level_with_spin_orbit_per_eV_per_atom": 0.36, "dimensions_of_bonding": 3, "is_polar": false, "nearest_neighbours_Å": {"Fe–Fe": 2.39, "Fe–Pt": 2.82, "Nb–Fe": 2.82}, "neighbours": {"Nb": "12 Fe at 2.82 Å and 4 Pt at 2.95 Å", "Fe": "6 Fe (3 at 2.39 and 3 at 2.42 Å), 3 Nb at 2.82 Å and 3 Pt at 2.82 Å [icosahedron]", "Pt": "12 Fe at 2.82 Å and 4 Nb at 2.95 Å"}, "lowest_mixture_of_other_formulas": [{"formula": "Fe", "share_of_atoms": 0.667}, {"formula": "NbPt", "space_group": "P4/mmm", "share_of_atoms": 0.333, "formation_energy_eV_per_atom": -0.71, "structure_is_by_analogy": true}], "energy_above_that_mixture_meV_per_atom": 48}, "notes_on_the_results": {"notes": ["The relaxed crystal is itself among the listed phases, one from OQMD."]}, "run_times": {"relaxation_and_ground_state": ["The learned potential PET-OMat, first guess at the structure, which DFT may not use (6 atoms): 16 s on 4 vCPUs (Intel Xeon).", "r²SCAN single point, 2 runs (6 atoms, spin-polarised): 11 s (5×5×5 k-mesh) and 16 s (8×8×8 k-mesh, light settings) on 4 vCPUs (AMD EPYC).", "r²SCAN relaxation (6 atoms, 8×8×8 k-mesh, spin-polarised, 5 steps): 14 s on 4 vCPUs (AMD EPYC).", "r²SCAN relaxation, 2 runs (spin-polarised): 17 s (6 atoms, 8×8×8 k-mesh, 7 steps) and 18 s (12 atoms, 256 k-points, 5 steps) on 16 vCPUs (AMD EPYC).", "r²SCAN single point, 9 runs: from 6 s (6 atoms, 8×8×8 k-mesh, light settings) to 35 s (12 atoms, 256 k-points, spin-polarised, light settings) on 4 vCPUs (AMD EPYC), summing to 3.0 min.", "r²SCAN single point (12 atoms, 500 k-points, spin-polarised): 20 s on 16 vCPUs (AMD EPYC).", "r²SCAN single point with band energies (6 atoms, 10×10×10 k-mesh, bands at 108 k-points, spin-polarised): 28 s on 4 vCPUs (AMD EPYC).", "r²SCAN single point with density of states (6 atoms, 6×6×6 k-mesh, 12×12×12 k-mesh for the density of states, spin-polarised): 15 s on 4 vCPUs (AMD EPYC).", "r²SCAN+SOC single point with density of states (6 atoms, 6×6×6 k-mesh, 12×12×12 k-mesh for the density of states): 50 s on 16 vCPUs (AMD EPYC).", "Together these used 47 vCPU-minutes."]}}